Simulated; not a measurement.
{"formula": "Mg3HgSe4", "space_group": "P-43m", "property": "point defect", "of": {"defect": "Se vacancy"}, "method": {"name": "r²SCAN+rVV10 supercell at one k-point, searched from several starting structures in PBEsol, corrected for its size, and set against HSE06's band edges", "program": "VASP 6.6.1, with our DFT code for the band edges and the permittivity, and pydefect 0.10.1 for the correction", "known_error": "Seven anion vacancies' levels were 0.6 eV from measured ones on average; formation energies were 0.5 eV off for Schottky and Frenkel pairs, nearly all in halides, and a like calculation of neutral oxygen vacancies was 0.8 eV off."}, "notes": ["Charges from +2 to 0 were calculated, in a supercell of 48 atoms whose images lie 10.4 Å apart. There, at one mean-value k-point, away from Γ, VASP relaxed eight defect structures with PBEsol, and then, with r²SCAN+rVV10, the best at each charge that the defect held. A relaxation stops, often at its first step in the second functional, once it is predicted to gain under 4 meV more in the first or 8 meV in the second, and that gain is counted. One that runs out of steps may have up to 50 meV left. The size correction (after Kumagai and Oba) uses a static permittivity of 9.2.", "Only the nearest neighbours are listed, so longer bonds may be left out.", "The remaining notes are on the crystal's structure and ground state.", "The gap in r²SCAN+rVV10 is typically 20 to 30% too narrow, by our tests.", "With spin–orbit coupling a gap in r²SCAN+rVV10 is usually too narrow, so it needn't be nearer the real one than the gap without."], "caution": "Some of these results are doubtful; see the notes after them.", "structure": {"cell": {"a": 5.979}, "sites": [["Mg", "3c", 0, 0.5, 0.5], ["Hg", "1a", 0, 0, 0], ["Se", "4e", 0.2575, 0.2575, 0.2575]], "relaxed_in": "r²SCAN+rVV10", "starting_structure": "a calculated one, made by putting other elements into a structure from the Materials Project or the Crystallography Open Database and relaxing it with the learned potential PET-OMat"}, "values": {"host_band_gap_eV": 2.33, "stable_charges": [2, 0], "further_charges_may_be_stable": true, "transition_levels": [{"charges": "+2/0", "above_valence_band_eV": 1.13, "below_conduction_band_eV": 1.2}], "formation_energy_with_fermi_level_at_valence_band_top_eV": {"+2": 0.09, "+1": 1.74, "0": 2.34}, "formation_energy_with_fermi_level_in_mid_gap_eV": 2.34, "growth_for_these_energies": {"favours_the_defect": "most", "chemical_potentials_from_elements_at_0_K_eV": {"Se": -0.51}, "in_equilibrium_with": ["the phases into which the crystal would decompose, in its place", "elemental Hg", "solid HgSe from the Materials Project"]}, "opposite_growth": {"chemical_potentials_from_elements_at_0_K_eV": {"Se": -0.07}, "in_equilibrium_with": ["the phases into which the crystal would decompose, in its place", "solid MgSe from the Materials Project", "solid MgSe₂ from the Materials Project"], "adds_to_formation_energy_eV": 0.44}}, "ground_state": {"method": "r²SCAN+rVV10", "program": "our DFT code", "energy_above_hull_meV_per_atom": 31, "magnetic_order": "none"}, "notes_on_the_results": {"notes": ["Aligned by the mean electrostatic potential, HSE06's valence-band top lies 0.31 eV below r²SCAN+rVV10's, and its conduction-band bottom 0.19 eV above r²SCAN+rVV10's, whose gap is 1.83 eV with the supercell's settings. These values leave out spin–orbit coupling, which narrows the ground state's gap by 0.12 eV. Unless it is said below, a deep level stays put while those edges move, so its depth changes by that edge's shift.", "The level (+2/0) takes more than one electron at once (negative U), and there the charge +1 lies 0.52 eV higher.", "At a charge of +2, its 3 nearest Mg (at first 2.56 Å away) move about 0.65 Å outwards, and its nearest Hg (at first 2.67 Å away) moves about 0.6 Å outwards. At a charge of 0, one Hg atom nearby moves 1.3 Å towards the site, and then has 3 Se at 3.07 Å and 3 Mg at 3.19 to 3.21 Å.", "These energies put the crystal 31 meV per atom above its competing phases of other formulas, so it is taken as level with them, which narrows the chemical potentials' range or fixes them.", "No run was made at a negative charge, since the search stops where PBEsol shows no level of the defect's own for more electrons, so such a state isn't ruled out.", "Another form of this crystal is 1 meV per atom lower, so this one may be unstable to a distortion that this supercell can't hold."]}, "run_times": {"this_property": ["Our DFT code, r²SCAN single point, 2 runs (8 atoms): 7 s (54 k-points) and 8 s (256 k-points) on 4 vCPUs.", "Our DFT code, r²SCAN single point with band energies, 2 runs (8 atoms, 54 k-points): 6 s (bands at 2 k-points) and 9 s (bands at 19 k-points) on 4 vCPUs.", "Our DFT code, HSE06 single point (8 atoms, 54 k-points): 16 s on 16 vCPUs (AMD EPYC).", "Our DFT code, r²SCAN single point with band energies (8 atoms, 5×5×5 k-mesh, bands at 4 k-points): 8 s on 4 vCPUs (Intel Xeon 6975P-C).", "Our DFT code, r²SCAN DFPT Γ-point phonons, permittivity and Born charges with their ground state (8 atoms, 5×5×5 k-mesh, further k-points of its own for the field's response): 93 s on 4 vCPUs (Intel Xeon 6975P-C).", "pydefect, finite-size charge corrections, 10 runs: 2 to 5 s each on 4 vCPUs, summing to 23 s.", "Its runs, timed or not, include those on the perfect crystal, and any on an element, but not those behind its hull of competing phases."]}}